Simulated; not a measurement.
{"formula": "Tl3Re2OCl10", "space_group": "I4/mmm", "property": "orbital make-up of the electronic states", "method": {"name": "r²SCAN+rVV10, with Löwdin's projections of the states", "program": "our DFT code", "known_error": "In our tests on 61 crystals, our DFT code and VASP agreed within 0.05 eV on a centre and 1 point on a share nine times in ten, but another choice of orbitals often changes a share by 10 to 60% of itself, and typically moves a centre by 0.1 eV, or by 0.3 for an early metal's d and 0.7 for a metal's p."}, "notes": ["Our DFT code projects the states on free atoms' orbitals, made orthogonal by Löwdin's method, and our own script averages over energy, so counts and shares are approximate.", "A shell's centre is the mean energy of the middle 80% of its filled states, over all its element's atoms, and its marks are the means around their 10% and 90% points. Its count includes its share of the bonds, so a formally empty shell has one too.", "What a shell has below the lowest energy that is counted, as in the 2s bands of N, O and F, is left out, so its count can be short.", "Energies are from the valence-band top, and states are counted down to −12 eV, or −17 for Tl 6s. A shell may have gaps between its marks, so its centre is a mean and needn't be a level. Weight in a distant band can pull a mark far out, and the centre too.", "The shares of the highest filled and the lowest empty state are means over any states that are degenerate with them. Those within 0.3 eV can differ, since a flatter band nearby can outweigh that state.", "The rest of the states lies in shells that aren't named, such as most elements' outer s, or in no orbital, as between the atoms. Most metals' empty p shells aren't projected on, so their neighbours' counts and shares take in part of that weight.", "These states are calculated without spin–orbit coupling, which would split Re 5d and Tl 6p.", "The remaining notes are on the crystal's structure and ground state.", "Without a U, the gap in r²SCAN+rVV10 of a compound with moments on an open d shell can be several times too narrow.", "The magnetic orders were compared without spin–orbit coupling, which is strong on Re, and can change which is lowest.", "r²SCAN+rVV10 can choose the wrong magnetic order, or give one to a crystal that really has none."], "caution": "The crystal's structure or ground state is in some doubt; see the notes after the results.", "structure": {"cell": {"a": 6.959, "c": 17.197}, "sites": [["Tl", "2a", 0, 0, 0], ["Tl", "4d", 0, 0.5, 0.25], ["Re", "4e", 0, 0, 0.3933], ["O", "2b", 0, 0, 0.5], ["Cl", "4e", 0, 0, 0.2549], ["Cl", "16m", 0.2387, 0.2387, 0.3867]], "relaxed_in": "r²SCAN+rVV10", "starting_structure": "a calculated one, made by putting other elements into a structure from the Materials Project or the Crystallography Open Database and relaxing it with the learned potential PET-OMat"}, "values": {"filled_shells": {"Tl 6s": {"electrons_per_atom": 2.0, "centre_eV": -3.84, "lower_mark_eV": -5.8, "upper_mark_eV": -1.7}, "Tl 6p": {"electrons_per_atom": 0.5, "centre_eV": -3.45, "lower_mark_eV": -5.3, "upper_mark_eV": -1.4}, "Re 5d": {"electrons_per_atom": 4.8, "centre_eV": -3.7, "lower_mark_eV": -6.6, "upper_mark_eV": -0.3}, "O 2p": {"electrons_per_atom": 4.6, "centre_eV": -5.94, "lower_mark_eV": -8.2, "upper_mark_eV": -2.6}, "Cl 3p": {"electrons_per_atom": 5.3, "centre_eV": -3.17, "lower_mark_eV": -5.4, "upper_mark_eV": -1.7}}, "shares_within_0.3_eV_of_the_valence_band_top_percent": {"Re 5d": 58, "Cl 3p": 32, "O 2p": 5, "Tl 6p": 2, "Tl 6s": 2, "the rest": 1}, "shares_within_0.3_eV_of_the_conduction_band_bottom_percent": {"Re 5d": 66, "Cl 3p": 25, "O 2p": 4, "Tl 6p": 2, "Tl 6s": 1, "the rest": 1}, "shares_of_the_highest_filled_state_percent": {"Re 5d": 59, "Cl 3p": 32, "O 2p": 8, "Tl 6p": 1, "the rest": 1}, "shares_of_the_lowest_empty_state_percent": {"Re 5d": 69, "Cl 3p": 21, "Tl 6p": 5, "O 2p": 4, "the rest": 1}}, "ground_state": {"method": "r²SCAN+rVV10", "program": "our DFT code", "energy_above_hull_meV_per_atom": 39, "magnetic_order": "antiferromagnetic"}, "notes_on_the_results": {"notes": ["The remaining notes are on the crystal's structure and ground state.", "A distortion to a lower symmetry shifts atoms by up to 0.04 Å, which is averaged out in the structure that is given.", "The ground state's band edges weren't searched for again with spin–orbit coupling, so its gap with that may be too wide."]}, "run_times": {"this_property": ["Our DFT code, r²SCAN+rVV10 single point with density of states (32 atoms, 48 k-points, 294-point k-mesh for the density of states, spin-polarised): 9.1 min on 16 vCPUs (Intel Xeon)."]}}